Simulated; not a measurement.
{"formula": "NaLiRuCl6", "space_group": "P-31c", "property": "electric field gradients and quadrupole couplings", "method": {"name": "r²SCAN", "program": "dft", "known_error": "In our tests on 74 crystals, none a known magnet or with a U, 83 quadrupole couplings lay typically 10% from the measured ones, but small ones can be far off, and in four salts with nearly degenerate d orbitals Fe's Mössbauer splittings were mostly 1.6 to 3 times too large."}, "notes": ["The gradients are for atoms at rest. Vzz is the tensor's principal value of largest size. A coupling is the size of eQVzz/h, for the isotope's tabulated quadrupole moment Q (Stone, IAEA, INDC(NDS)-0833, 2021).", "The remaining notes are on the crystal's structure and ground state.", "r²SCAN can choose the wrong magnetic order, or give one to a crystal that really has none."], "caution": "The crystal's structure or ground state is in some doubt; see the notes after the results.", "values": {"sites": {"Na": {"Vzz_1e21_V_per_m2": -0.24, "asymmetry": 0.52, "isotope": "23Na", "quadrupole_coupling_size_MHz": 0.615, "highest_NQR_line_MHz": 0.321}, "Li": {"Vzz_1e21_V_per_m2": 0.016, "asymmetry": 0.09, "isotope": "7Li", "quadrupole_coupling_size_MHz": 0.016, "highest_NQR_line_MHz": 0.008}, "Ru": {"Vzz_1e21_V_per_m2": 20.8, "asymmetry": 0.02, "isotope": "101Ru", "quadrupole_coupling_size_MHz": 231, "highest_NQR_line_MHz": 69.3}, "Cl": {"Vzz_1e21_V_per_m2": 18.0, "asymmetry": 0.33, "Vzz_axis": "towards a neighbouring Ru", "isotope": "35Cl", "quadrupole_coupling_size_MHz": 35.6, "highest_NQR_line_MHz": 18.1}}}, "structure": {"cell": {"a": 6.315, "c": 11.975}, "sites": [["Na", "2b", 0, 0, 0], ["Li", "2c", "1/3", "2/3", 0.25], ["Ru", "2d", "2/3", "1/3", 0.25], ["Cl", "12i", 0.0233, 0.3717, 0.6373]], "relaxed_in": "r²SCAN", "starting_structure": "a calculated one from the Alexandria database"}, "ground_state": {"method": "r²SCAN", "program": "dft", "energy_above_hull_meV_per_atom": 15, "magnetic_order": "antiferromagnetic"}, "notes_on_the_results": {"notes": ["By Löwdin's projections, Cl's p orbital along the axis of Vzz holds 1.62 electrons, and the two across it 1.92 each on average. These counts move charge from anions to cations, so they compare only between sites with like neighbours, and to about 0.03 electron. In our tests such counts followed large changes of a gradient, but not always those of about 10%.", "The gradients are those of the magnetic state, whose order, uneven filling of the orbitals or slight distortion can give a site a gradient or an asymmetry that the structure's symmetry forbids. Where it makes a site's atoms differ, the largest is given. Vzz runs from +17.2 to +18.0 at Cl. An NQR line leaves out the hyperfine field of that order, which would split it.", "The remaining notes are on the crystal's structure and ground state.", "A distortion to a lower symmetry strains the crystal by up to 0.3% and shifts atoms by up to 0.02 Å, which is averaged out in the structure that is given.", "Without a U, the gap in r²SCAN of a compound with moments on an open d shell can be several times too narrow.", "The ground state leaves out spin–orbit coupling, which is strong on Ru, and can change or remove the moments, and with them the order and any gap."]}, "run_times": {"this_property": ["r²SCAN single point with electric field gradients (36 atoms, 54 k-points, spin-polarised): 68 s on 16 vCPUs (Intel Xeon).", "r²SCAN single point (36 atoms, 54 k-points, spin-polarised): 2.9 min on 16 vCPUs (Intel Xeon).", "Together these used 64 vCPU-minutes."]}}